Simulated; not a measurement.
{"series": "Exchange of X in PtX2 with H2O, in the gas", "what_changes": "the ligand X", "about": "These values are gathered from the members' own records, and the series may have further members that aren't given here. A pair of members is compared in the methods that have both. The methods disagree on it if two put it in opposite orders, each by more than any stated margin, and it's otherwise too close to tell if one is within that margin. Signs are counted likewise. A percentage is null where the mean size is within the margin. Agreement between methods doesn't show that they're right.", "quantities": [{"quantity": "the reaction's enthalpy at 298 K, in kJ/mol", "methods_and_checks": ["Single points, in Gaussian bases, on PBE0-D3(BJ) structures, with shared vibrational and spin–orbit terms. CCSD(T) is in a triple-zeta basis, with MP2's correction to quadruple zeta. A member may never have been made. The check that follows covers only the members that are marked as within it. On 30 measured exchange enthalpies (nearly all the mean, per ligand, of replacing all of a centre's halides, methyls or hydrides with HF or water), ωB97M-V is off by a mean of 5 kJ/mol (11%), and passes the marks that were set beforehand."], "members": [{"member": "PtCp2 (X = Cp)", "ωB97M-V": 113.3, "PBE0-D3(BJ)": 115.1, "r²SCAN-D4": 99.5, "ωB97M(2)": 123.2, "CCSD(T)": 111.2}, {"member": "Pt(acac)2 (X = acac, acetylacetonato)", "ωB97M-V": 203.1, "PBE0-D3(BJ)": 199.6, "r²SCAN-D4": 199.3, "ωB97M(2)": 213.9, "CCSD(T)": 213.7}, {"member": "Pt(hfac)2 (X = hfac, hexafluoroacetylacetonato)", "ωB97M-V": 214.1, "PBE0-D3(BJ)": 213.8, "r²SCAN-D4": 215.6, "ωB97M(2)": 226.2}, {"member": "Pt(Me-amd)2 (X = Me-amd, N,N'-dimethylacetamidinato)", "ωB97M-V": 146.3, "PBE0-D3(BJ)": 151.4, "r²SCAN-D4": 134.3, "ωB97M(2)": 154.0, "CCSD(T)": 154.9}, {"member": "Pt(iPr-amd)2 (X = iPr-amd, N,N'-diisopropylacetamidinato)", "ωB97M-V": 133.8, "PBE0-D3(BJ)": 134.6, "r²SCAN-D4": 115.2, "ωB97M(2)": 140.3}, {"member": "Pt(dmap)2 (X = dmap, 1-dimethylamino-2-propoxo)", "ωB97M-V": 191.3, "PBE0-D3(BJ)": 178.8, "r²SCAN-D4": 173.9, "ωB97M(2)": 201.7, "CCSD(T)": 201.5}], "agreement": {"margin": 4.0, "all methods": {"on_each_member's_sign": {"agree": 6, "disagree": 0}, "on_each_pair's_order": {"agree": 15, "disagree": 0}}, "PBE0-D3(BJ) against ωB97M-V": {"on_each_member's_sign": {"agree": 6, "disagree": 0}, "on_each_pair's_order": {"agree": 15, "disagree": 0}, "mean_difference": -1.43, "mean_absolute_difference_as_percent_of_the_mean_size": 2.4, "mean_absolute_difference_in_changes_between_members_as_percent_of_their_mean_size": 13.9}, "r²SCAN-D4 against ωB97M-V": {"on_each_member's_sign": {"agree": 6, "disagree": 0}, "on_each_pair's_order": {"agree": 15, "disagree": 0}, "mean_difference": -10.7, "mean_absolute_difference_as_percent_of_the_mean_size": 6.7, "mean_absolute_difference_in_changes_between_members_as_percent_of_their_mean_size": 18.9}, "ωB97M(2) against ωB97M-V": {"on_each_member's_sign": {"agree": 6, "disagree": 0}, "on_each_pair's_order": {"agree": 15, "disagree": 0}, "mean_difference": 9.57, "mean_absolute_difference_as_percent_of_the_mean_size": 5.7, "mean_absolute_difference_in_changes_between_members_as_percent_of_their_mean_size": 5.0}, "CCSD(T) against ωB97M-V": {"on_each_member's_sign": {"agree": 4, "disagree": 0}, "on_each_pair's_order": {"agree": 6, "disagree": 0}, "mean_difference": 6.82, "mean_absolute_difference_as_percent_of_the_mean_size": 4.8, "mean_absolute_difference_in_changes_between_members_as_percent_of_their_mean_size": 12.6}}}, {"quantity": "the saddle point's enthalpy over the separate reactants at 298 K, in kJ/mol", "methods_and_checks": ["Single points, in Gaussian bases, on PBE0-D3(BJ) structures, with shared vibrational and spin–orbit terms. CCSD(T) is in a triple-zeta basis, with MP2's correction to quadruple zeta. A member may never have been made. The check that follows covers only the members that are marked as within it. A check on 9 measured activation energies (of β-hydride elimination from alkyls of B, Al and Ga, and of the decay of SiH4, Si2H6 and GeH4) missed its marks, as only 5 gave a saddle in PBE0. With ωB97M-V added for such saddles, 9 of the same cases give one, and ωB97M-V is off by a mean of 10 kJ/mol (6.3%), and most on Si2H6, whose saddle lies under its products. Its changes between like molecules are 83% off, and too few are clear for a verdict. Any complex of the two reactants isn't calculated here. Where a Lewis acid meets a base such as NH3 or H2O, the barrier from their complex can be higher by 100 kJ/mol or more."], "members": [{"member": "PtCp2 (X = Cp)", "note": "In enthalpy the saddle lies below the separate products, so parting those takes more than this barrier.", "ωB97M-V": 56.0, "PBE0-D3(BJ)": 45.1, "r²SCAN-D4": 31.0, "ωB97M(2)": 60.2, "CCSD(T)": 66.9}, {"member": "Pt(Me-amd)2 (X = Me-amd, N,N'-dimethylacetamidinato)", "note": "In enthalpy the saddle lies below the separate products, so parting those takes more than this barrier.", "ωB97M-V": 66.5, "PBE0-D3(BJ)": 70.5, "r²SCAN-D4": 60.2, "ωB97M(2)": 71.8, "CCSD(T)": 75.2}, {"member": "Pt(iPr-amd)2 (X = iPr-amd, N,N'-diisopropylacetamidinato)", "note": "In enthalpy the saddle lies below the separate products, so parting those takes more than this barrier.", "ωB97M-V": 64.8, "PBE0-D3(BJ)": 68.6, "r²SCAN-D4": 55.2, "ωB97M(2)": 67.6}, {"member": "Pt(dmap)2 (X = dmap, 1-dimethylamino-2-propoxo)", "note": "In enthalpy the saddle lies below the separate products, so parting those takes more than this barrier.", "ωB97M-V": 88.6, "PBE0-D3(BJ)": 90.2, "r²SCAN-D4": 83.0, "ωB97M(2)": 95.6, "CCSD(T)": 101.8}], "agreement": {"margin": 4.0, "all methods": {"on_each_member's_sign": {"agree": 4, "disagree": 0}, "on_each_pair's_order": {"agree": 5, "disagree": 0, "too_close_to_tell": 1}}, "PBE0-D3(BJ) against ωB97M-V": {"on_each_member's_sign": {"agree": 4, "disagree": 0}, "on_each_pair's_order": {"agree": 5, "disagree": 0, "too_close_to_tell": 1}, "mean_difference": -0.375, "mean_absolute_difference_as_percent_of_the_mean_size": 7.4, "mean_absolute_difference_in_changes_between_members_as_percent_of_their_mean_size": 47.1}, "r²SCAN-D4 against ωB97M-V": {"on_each_member's_sign": {"agree": 4, "disagree": 0}, "on_each_pair's_order": {"agree": 5, "disagree": 0, "too_close_to_tell": 1}, "mean_difference": -11.6, "mean_absolute_difference_as_percent_of_the_mean_size": 16.9, "mean_absolute_difference_in_changes_between_members_as_percent_of_their_mean_size": 61.8}, "ωB97M(2) against ωB97M-V": {"on_each_member's_sign": {"agree": 4, "disagree": 0}, "on_each_pair's_order": {"agree": 5, "disagree": 0, "too_close_to_tell": 1}, "mean_difference": 4.82, "mean_absolute_difference_as_percent_of_the_mean_size": 7.0, "mean_absolute_difference_in_changes_between_members_as_percent_of_their_mean_size": 13.8}, "CCSD(T) against ωB97M-V": {"on_each_member's_sign": {"agree": 3, "disagree": 0}, "on_each_pair's_order": {"agree": 3, "disagree": 0}, "mean_difference": 10.9, "mean_absolute_difference_as_percent_of_the_mean_size": 15.5, "mean_absolute_difference_in_changes_between_members_as_percent_of_their_mean_size": 13.8}}}]}